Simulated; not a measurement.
{"formula": "KSn2(AsO4)3", "space_group": "R-3c", "property": "band gap under pressure", "method": {"name": "r²SCAN, from cells of slightly less and more volume with the shape and atoms relaxed, at 0 K", "program": "dft", "known_error": "In our tests of r²SCAN on nine mostly stiff crystals without moments, the gap's dE/d ln V was on average 1.0 eV from the measured one and its dE/dP 7 meV per GPa, though a soft crystal's error per GPa can be many times that."}, "notes": ["The slopes leave out spin–orbit coupling, which can change them.", "The remaining notes are on the crystal's structure and ground state.", "The gap in r²SCAN is typically 20 to 30% too narrow, by our tests."], "caution": "Some of these results are doubtful; see the notes after them.", "values": {"gap_slope_with_pressure_meV_per_GPa": 101, "gap_slope_with_log_volume_eV": -11.0, "least_direct_gap_slope_with_log_volume_eV": -11.0, "hydrostatic_bulk_modulus_GPa": 109}, "structure": {"cell": {"a": 8.87, "c": 24.298}, "sites": [["K", "6b", 0, 0, 0], ["Sn", "12c", 0, 0, 0.1491], ["As", "18e", 0.2828, 0, 0.25], ["O", "36f", 0.0323, 0.1895, 0.905], ["O", "36f", 0.0637, 0.2157, 0.1945]], "relaxed_in": "r²SCAN", "starting_structure": "a calculated one from the Materials Cloud three-dimensional crystals database, as copied in the data set Massive Atomic Diversity"}, "ground_state": {"method": "r²SCAN", "program": "dft", "energy_above_hull_meV_per_atom": 13, "band_gap_eV": 3.0, "band_gap_with_spin_orbit_eV": 3.0, "magnetic_order": "none"}, "notes_on_the_results": {"notes": ["With 2% less and more volume (steps of 0.02 in ln V), and the shape and atoms relaxed, the pressure changes by +2.26 and −2.12 GPa, which is a bulk modulus of 109 GPa. Each 1% of volume changes a by 0.37% and c by 0.26%.", "The r²SCAN gap changes by +218 meV when squeezed and by −222 meV when stretched, so dE/d ln V is −11.00 eV and dE/dP is 100.5 meV per GPa.", "The gap stays direct, so the least direct gap has nearly the same slope.", "Its elastic constants give a hydrostatic bulk modulus of 99.9 GPa instead, so the modulus and any slopes are rough.", "The remaining notes are on the crystal's structure and ground state.", "The crystal lies 13 meV per atom above another structure of this formula, one built by analogy with a form of KSn₂P₃O₁₂, in space group R-3."]}, "run_times": {"this_property": ["r²SCAN relaxation in a fixed cell, 7 runs (36 atoms, 108 k-points): from 19 s (2 steps) to 38 s (6 steps) on 16 vCPUs (AMD EPYC), summing to 3.1 min.", "r²SCAN single point with band energies, 3 runs (36 atoms, bands at 24 k-points): from 11 s to 14 s (both of those: 16 k-points) on 16 vCPUs (AMD EPYC), summing to 39 s.", "Together these used 60 vCPU-minutes."]}}